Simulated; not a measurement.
{"formula": "V4Ru5Zn", "space_group": "P4/mmm", "property": "orbital make-up of the electronic states", "method": {"name": "r²SCAN, with Löwdin's projections of the states", "program": "our DFT code", "known_error": "In our tests on 61 crystals, our DFT code and VASP agreed within 0.05 eV on a centre and 1 point on a share nine times in ten, but another choice of orbitals often changes a share by 10 to 60% of itself, and typically moves a centre by 0.1 eV, or by 0.3 for an early metal's d and 0.7 for a metal's p."}, "notes": ["Our DFT code projects the states on free atoms' orbitals, made orthogonal by Löwdin's method, and our own script averages over energy, so counts and shares are approximate.", "A shell's centre is the mean energy of the middle 80% of its filled states, over all its element's atoms, and its marks are the means around their 10% and 90% points. Its count includes its share of the bonds, so a formally empty shell has one too.", "In our tests against measurement (in arXiv:1505.05245 and arXiv:2007.11150), r²SCAN put the d states of Zn and Cd 1.6 to 3.2 eV too high.", "Energies are from the Fermi level, and states are counted down to −12 eV, or −17 for V 3d and Zn 3d. A shell may have gaps between its marks, so its centre is a mean and needn't be a level. Weight in a distant band can pull a mark far out, and the centre too.", "Densities of states are of both spins, and are converged to about 5%, except beside narrow peaks and in dips. Those at the Fermi level are averaged over about 0.1 eV, so beside a steep edge they take in its tail.", "The rest of the states lies in shells that aren't named, such as most elements' outer s, or in no orbital, as between the atoms. Most metals' empty p shells aren't projected on, so their neighbours' counts and shares take in part of that weight."], "caution": "The crystal's structure or ground state is in some doubt; see the notes after the results.", "structure": {"cell": {"a": 2.99, "c": 14.962}, "sites": [["V", "2g", 0, 0, 0.1009], ["V", "2g", 0, 0, 0.3059], ["Ru", "1c", 0.5, 0.5, 0], ["Ru", "2h", 0.5, 0.5, 0.1977], ["Ru", "2h", 0.5, 0.5, 0.3935], ["Zn", "1b", 0, 0, 0.5]], "relaxed_in": "r²SCAN", "starting_structure": "a calculated one from the Open Quantum Materials Database"}, "values": {"filled_shells": {"V 3d": {"electrons_per_atom": 3.8, "centre_eV": -2.91, "lower_mark_eV": -5.0, "upper_mark_eV": -0.6}, "Ru 4d": {"electrons_per_atom": 7.4, "centre_eV": -3.38, "lower_mark_eV": -5.2, "upper_mark_eV": -1.5}, "Zn 3d": {"electrons_per_atom": 10.0, "centre_eV": -7.32, "lower_mark_eV": -7.6, "upper_mark_eV": -6.4}}, "states_at_the_fermi_level_per_eV_per_atom": 0.73, "mean_states_per_eV_per_atom_in_ranges_from_the_fermi_level": {"−1.5 to 0 eV": 0.53, "−0.3 to 0 eV": 0.59, "0 to 0.3 eV": 1.04, "0 to 1.5 eV": 1.6}, "shares_at_the_fermi_level_percent": {"V 3d": 65, "Ru 4d": 30, "the rest": 5}, "states_at_the_fermi_level_per_eV_per_atom_of_its_element": {"V 3d": 1.19, "Ru 4d": 0.43, "Zn 3d": 0.011}}, "ground_state": {"method": "r²SCAN", "program": "our DFT code", "energy_above_hull_meV_per_atom": 19, "magnetic_order": "ferromagnetic", "kind_of_order_is_decided_in_this_method": false}, "notes_on_the_results": {"notes": ["Within 1.5 eV of the Fermi level the density of states, per eV and atom and averaged over about 0.1 eV, is highest (2.08) at +0.70 eV. Within 1.5 eV of the Fermi level it is lowest (0.33) at −0.65 eV.", "The remaining notes are on the crystal's structure and ground state.", "The magnetic order is undecided, since the lowest states are too close to rank with confidence. DFT often gives a metal weak moments that the real one lacks, so this one's may not be real."]}, "run_times": {"this_property": ["Our DFT code, r²SCAN single point with density of states (10 atoms, 432 k-points, 2,420-point k-mesh for the density of states, spin-polarised): 42 s on 16 vCPUs (AMD EPYC)."]}}